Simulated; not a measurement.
{"formula": "NiF2", "space_group": "P4_2/mnm", "property": "refractive index and optical absorption", "method": {"name": "r²SCAN+U by independent particles, moved to HSE06's gap, without excitons, local fields, phonons or spin–orbit coupling", "program": "dft", "known_error": "We have no test on magnets, and in our tests on 54 other crystals with direct gaps over 1.2 eV, it missed the refractive index measured below the gap by 3% on average."}, "notes": ["In a magnet one shift for all transitions is crude, and those within an ion's own shell, which colour many such crystals, are missing.", "The onsets share the error of HSE06's gap. In our tests on 44 magnetic insulators of 3d metals, HSE06 missed the measured gap, mostly an edge of absorption, by 0.7 eV on average, and was usually too wide.", "The remaining notes are on the crystal's structure and ground state.", "In our tests on five chlorides and bromides, the gap in r²SCAN with a U was up to 1.5 eV too narrow. We have tested no fluoride, whose gap may be several eV too narrow.", "r²SCAN+U can choose the wrong magnetic order, or give one to a crystal that really has none."], "values": {"refractive_index_at_long_wavelengths": 1.55, "electronic_permittivity": 2.41, "refractive_index_at_589_nm": 1.57, "refractive_index_at_589_nm_by_polarisation": {"across c": 1.56, "along c": 1.58}, "birefringence_at_long_wavelengths": 0.026, "birefringence_at_589_nm": 0.026, "abbe_number": 66, "onset_of_direct_absorption_at_1_per_μm_eV": 6.43, "onset_above_band_gap_eV": 0.46, "onset_of_direct_absorption_at_10_per_μm_eV": 6.55, "direct_absorption_at_589_nm_per_μm": 0, "efficiency_of_an_ideal_solar_cell_0.5_μm_thick_by_direct_absorption_percent": 0.0}, "measured": ["Measured: refractive index 1.56.", "Measured: refractive index 1.526 (tetragonal, at 589 nm, in the basal plane).", "Measured: refractive index 1.561 (at 589 nm, along c)."], "structure": {"cell": {"a": 4.663, "c": 3.073}, "sites": [["Ni", "2a", 0, 0, 0], ["F", "4f", 0.303, 0.303, 0]], "relaxed_in": "r²SCAN+U (U = 2.4 eV on Ni)", "starting_structure": "a calculated one from the Materials Project"}, "ground_state": {"method": "r²SCAN+U", "program": "dft", "energy_above_hull_meV_per_atom": 0, "magnetic_order": "antiferromagnetic"}, "notes_on_the_results": {"notes": ["Every transition is moved up by 1.20 eV, which makes the least direct gap 5.98 eV, as in HSE06. That is also its band gap.", "The transition across r²SCAN+U's least direct gap, at M, is forbidden or nearly so: its Kane energy 2|p|²/m is under 0.01 eV. The first transition at that point whose mean Kane energy is 1 eV or more lies 2.64 eV higher.", "Direct absorption that is under 1 per μm, but can still matter in a thick piece, begins at the least direct gap of 5.98 eV.", "The polarisations' onsets lie close together: their spread, from where one reaches 1 per μm to where all do, is 0.02 eV.", "Up to 13 eV, the mean ε₂, smoothed, has peaks of 1.2 at 7.5 eV, 2.4 at 9.8 eV and 1.2 at 11.2 eV.", "The remaining notes are on the crystal's structure and ground state.", "The crystal's relaxation began in space group Pnnm with 6 atoms in the primitive cell, and ended within 0.03 Å of the higher symmetry of space group P4_2/mnm."]}, "run_times": {"this_property": ["HSE06 single point with band energies (6 atoms, 64 k-points, bands at 3 k-points, spin-polarised): 13 s on 16 vCPUs (AMD EPYC).", "r²SCAN+U single point with independent-particle optics, 2 runs (6 atoms, 540 k-points, spin-polarised): 48 s (1 k-point for the optics, 22 empty bands) and 6.8 min (27 empty bands) on 4 vCPUs (AMD EPYC).", "Together these used 34 vCPU-minutes."]}}